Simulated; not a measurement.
{"formula": "ScZrPd", "space_group": "Cmcm", "property": "optical response and colour of a metal", "method": {"name": "r²SCAN", "program": "dft", "known_error": "In our tests on 21 metals, its reflectance near 633 nm missed the measured one by 4 percentage points in the median, but by 19 to 28 in copper, TiN and AuAl₂, and in an earlier test by 38 in VN."}, "notes": ["The spectrum is that of independent particles, without local fields or spin–orbit coupling. The free electrons' damping isn't calculated, but taken as 0.1 eV. The transitions between bands are smeared by 0.1 eV, and their lifetimes, which would smooth peaks and dips, are left out.", "A reflectance is a flat surface's at normal incidence, and the colour is that of its mirror reflection in daylight. They and ε are means over polarisations. The film is free-standing and has that mean ε, and the sunlight is AM1.5G. The sphere is far smaller than the wavelength, and a value for a range is a mean over photon energy.", "The lowest plasmon is taken as the first energy at which ε₁ rises through zero with an ε₂ under 2, or under 5 if that zero is sharp. The strongest peak of energy loss can lie far higher. Over 8 eV ε₁ often grazes zero, so the plasmon can be many eV wide, and another zero could have counted. Its energy hasn't been tested against measurement."], "structure": {"cell": {"a": 3.484, "b": 14.448, "c": 4.64}, "sites": [["Sc", "4c", 0, 0.076, 0.25], ["Zr", "4c", 0, 0.7597, 0.25], ["Pd", "4c", 0, 0.4212, 0.25]], "relaxed_in": "r²SCAN", "starting_structure": "a calculated one from the Alexandria database"}, "values": {"unscreened_plasma_energy_of_free_electrons_eV": 3.59, "least_unscreened_plasma_energy_over_polarisations_eV": 1.94, "polarisation_of_plasmon_and_onset": "along a", "lowest_plasmon_eV": 11.65, "interband_onset_eV": null, "reflectance_percent": {"450 nm": 54, "550 nm": 58, "633 nm": 60, "650 nm": 60}, "permittivity_at_633_nm": {"ε1": -5.8, "ε2": 22}, "interband_ε2": {"0.5 eV": 76, "0.75 eV": 70, "1 eV": 50, "1.25 eV": 36, "1.5 eV": 27, "2 eV": 21, "3 eV": 10, "5 eV": 8.9}, "plasmonic_quality_−ε1/ε2_at_633_nm": 0.27, "colour_CIELAB": {"L*": 81, "a*": 0, "b*": 4, "C*": 4}, "sunlight_absorbed_by_an_opaque_piece_percent": 37, "daylight_through_a_10_nm_film_percent": 24, "width_of_hyperbolic_range_eV": 0.0, "absorption_of_a_small_sphere_in_water_um2_per_um3": {"400 to 700 nm": 18, "700 to 1350 nm": 4.5}, "mean_interband_ε2_from_800_to_2500_nm": 51}, "ground_state": {"method": "r²SCAN", "program": "dft", "energy_above_hull_meV_per_atom": 73, "magnetic_order": "none"}, "notes_on_the_results": {"notes": ["The free electrons' plasma energy is 3.59 eV (4.4 along a, 1.9 along b and 3.9 along c). The plasmon is given for light polarised along a, where the crystal conducts best. That polarisation's ε₁ first rises through zero at 3.65 eV, but with an ε₂ of 7.5 that is too damped to count as a plasmon. The lowest zero that is sharp, or has little loss, is the plasmon at 11.65 eV.", "Up to 8 eV, the mean ε₂ of the transitions between bands has a local peak of 11 at 4.5 eV. For light polarised along a, the ε₂ of the transitions between bands is already over 1 at 0.3 eV, the lowest energy that is looked at, so no onset is given. A clear window, in which it stays under 1 just above the plasmon, is looked for only where the plasmon lies under 5 eV.", "At 633 nm, depending on the polarisation, it reflects 57% along a, 59% along b and 64% along c, a contrast of 7 points.", "The absorption of a small sphere of it in water has no strong, clear peak between 0.5 and 5 eV, but rises to 59 μm² per μm³ by 5 eV. The sphere's plasmon needs ε₁ near −3.5 and a small ε₂.", "From 3.46 eV to 4.57 eV, ε₁ is negative for one polarisation and positive for another, and that is the widest of several such stretches. But to count as hyperbolic it has to be larger in size than ε₂ in both, and no such range is 0.05 eV wide. Within that stretch it comes nearest at 3.54 eV, where ε is −1.0 + 7.5i along a, 0.86 + 6.7i along b and −0.99 + 11i along c."]}, "run_times": {"this_property": ["r²SCAN single point with independent-particle optics (6 atoms, 560 k-points, 280-point k-mesh for the optics, 108 bands, k·p interpolation between the k-points): 2.2 min on 4 vCPUs (Intel Xeon)."]}}